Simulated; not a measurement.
{"formula": "K2AgPSe4", "space_group": "Fddd", "property": "spin–orbit splittings at the band edges", "method": {"name": "r²SCAN with spin–orbit coupling", "program": "dft", "known_error": "In our tests on 11 semiconductors with no atom heavier than tellurium, r²SCAN's split-off energies were typically 5% under the measured ones (in Carrier and Wei, arXiv:cond-mat/0403409), while its gaps are usually too narrow, and its spin splittings have had only one test against measurement (Sakano et al., arXiv:1205.3005)."}, "notes": ["The bands, and so the gap, were made self-consistent with spin–orbit coupling, with no atom moved.", "The crystal has an inversion, which with time reversal keeps every level twofold, so no band's spins are split.", "Coordinates of k are in the reciprocal axes of the conventional cell.", "The remaining notes are on the crystal's structure and ground state.", "r²SCAN+rVV10 puts Cu's and Ag's filled d levels too high, so such a compound's gap is typically 0.6 to 1.1 eV too narrow, and can close."], "structure": {"origin_choice": 2, "cell": {"a": 6.545, "b": 12.809, "c": 21.884}, "sites": [["K", "16g", 0.125, 0.125, 0.4397], ["Ag", "8a", 0.125, 0.125, 0.125], ["P", "8b", 0.125, 0.125, 0.625], ["Se", "32h", 0.0708, 0.275, 0.934]], "relaxed_in": "r²SCAN+rVV10", "starting_structure": "a calculated one, made by putting other elements into a structure from the Materials Project or the Crystallography Open Database and relaxing it with the learned potential PET-OMat"}, "values": {"r²SCAN_gap_without_the_coupling_eV": 1.63, "r²SCAN_gap_with_the_coupling_eV": 1.63, "valence_top_at": "near k = (0.5, 0, 0)", "conduction_bottom_at": "Γ", "valence_spin_splitting_meV": 0, "valence_spin_splitting_coefficient_α_eV_Å": 0, "conduction_spin_splitting_meV": 0, "conduction_spin_splitting_coefficient_α_eV_Å": 0}, "ground_state": {"method": "r²SCAN+rVV10", "program": "dft", "energy_above_hull_meV_per_atom": 22, "magnetic_order": "none"}, "notes_on_the_results": {"notes": ["Without the coupling, neither edge is a threefold level that lies clear of the other bands, so no split-off energy is given."]}, "run_times": {"this_property": ["r²SCAN single point, 2 runs (16 atoms): 12 s (24 k-points) and 34 s (96 k-points) on 4 vCPUs (Intel Xeon).", "r²SCAN single point with band energies, 4 runs (16 atoms, 24 k-points): from 13 s to 20 s (both of those: bands at 47 k-points) on 16 vCPUs (Intel Xeon), summing to 68 s.", "r²SCAN+SOC single point with band energies (16 atoms, 24 k-points, with a search for the band edges over many further k-points): 30 s on 16 vCPUs (Intel Xeon).", "Together these used 29 vCPU-minutes."]}}